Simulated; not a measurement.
{"formula": "In2O3", "space_group": "Ia-3", "property": "the elastic constants, and the bulk, shear and Young's moduli", "method": {"name": "small strains, starting from the crystal as relaxed in revTPSS", "program": "VASP 6.6.1", "run_in": "revTPSS", "as_run": ["VASP strained the relaxed crystal, in revTPSS."], "in_general": "The cell is strained slightly along each independent direction, its atoms are relaxed, and the elastic constants are read from the stresses, in the ground state's own method and magnetic order. The moduli are Hill's means for a dense polycrystal at 0 K. They say how a perfect crystal gives at first, and nothing of when it yields or breaks. Our DFT code, VASP or ABINIT gives the forces and stresses, and our own scripts fit the constants to them. Outside our DFT code they also relax the atoms, and they correct VASP's stress for its cutoff."}, "notes": ["VASP strained the relaxed crystal, in revTPSS."], "structure": {"cell": {"a": 10.202}, "sites": [["In", "8a", 0, 0, 0], ["In", "24d", 0.2848, 0, 0.25], ["O", "48e", 0.0952, 0.1401, 0.6323]], "relaxed_in": "revTPSS", "starting_structure": "a measured one from the Crystallography Open Database"}, "values": {"bulk_modulus_in_GPa": 156, "shear_modulus_in_GPa": 58, "Young's_modulus_in_GPa": 154}, "notes_on_the_results": {"notes": ["Elastic constants in GPa (atoms relaxed under strains of about 1%): C₁₁ = 232, C₁₂ = 119, C₄₄ = 58.6.", "A polycrystal, by Hill's mean: bulk modulus 156 GPa, shear modulus 57.8 GPa, Young's modulus 154 GPa, Poisson's ratio 0.34."]}, "run_times": {"this_calculation": ["The learned potential PET-OMat, finite-difference Hessian to precondition DFT's relaxation, 3 runs (40 atoms): 10 to 15 s each on 4 vCPUs (AMD EPYC), summing to 39 s.", "VASP, revTPSS relaxation in a fixed cell for the elastic constants, 3 runs (40 atoms, 32 k-points): from 11 min (2 steps) to 47 min (5 steps) on 16 vCPUs, summing to 90 min.", "Together these used 24 vCPU-hours."]}}